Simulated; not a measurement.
{"formula": "Y3Sc2Al3O12", "space_group": "Ia-3d", "property": "relaxed structure and ground state", "method": {"name": "vdW-DF-cx", "program": "VASP 6.6.1", "in_general": "The crystal is relaxed with density functional theory in VASP, a plane-wave PAW code, using vdW-DF-cx, a nonlocal van der Waals functional, with spin. DFT starts from a learned potential's guess (PET-MAD or PET-OMat) where that lies near the starting structure, and from the starting structure too where the guess goes far. A few collinear magnetic orders are tried wherever a moment survives, and the relaxation keeps the starting symmetry unless such an order lowers it. All this is at 0 K, for perfectly ordered crystals, without zero-point energy, spin–orbit coupling or a Hubbard U. VASP gives the energies, forces and stresses, and our own optimiser moves the atoms and the cell, with the stress corrected for the finite cutoff."}, "structure": {"cell": {"a": 12.317}, "sites": [["Y", "24c", 0.125, 0, 0.25], ["Sc", "16a", 0, 0, 0], ["Al", "24d", 0.375, 0, 0.25], ["O", "96h", 0.031, 0.0577, 0.6564]], "relaxed_in": "vdW-DF-cx", "starting_structure": "a calculated one from the Materials Project", "before_relaxation": {"space_group": "Ia-3d", "cell": {"a": 12.447}, "sites": [["Y", "24c", 0.125, 0, 0.25], ["Sc", "16a", 0, 0, 0], ["Al", "24d", 0.375, 0, 0.25], ["O", "96h", 0.0313, 0.0565, 0.6568]]}}, "values": {"volume_Å3_per_atom": 11.68, "density_g_per_cm3": 4.48, "formation_energy_eV_per_atom": -3.553, "band_gap_eV": 4.46, "least_direct_gap_eV": 4.46, "magnetic_order": "none"}, "notes_on_the_results": {"notes": ["Relaxed Y₃Sc₂Al₃O₁₂: space group Ia-3d, 80 atoms in the primitive cell, 11.68 Å³ per atom, 4.48 g/cm³", "Neighbours: Y has 8 O (4 at 2.35 and 4 at 2.43 Å). Sc has 6 O at 2.09 Å [ScO₆ octahedron, angles 85 to 95°]. Al has 4 O at 1.78 Å [AlO₄ tetrahedron, angles 99 to 115°]. O has 1 Al at 1.78 Å, 1 Sc at 2.09 Å (Al–O–Sc 125°) and 2 Y at 2.35 and 2.43 Å. The shortest Y–Al distance is 3.08 Å, Y–Sc 3.44 Å, Sc–Al 3.44 Å, Y–Y 3.77 Å and Al–Al 3.77 Å.", "Formation energy: −3.553 eV per atom, from hcp Y (space group P6_3/mmc), hcp Sc (space group P6_3/mmc), fcc Al (space group Fm-3m) and O₂ molecules.", "Magnetism: no moments survive from a start with parallel spins.", "Band gap (vdW-DF-cx): 4.46 eV, direct, at Γ."]}, "run_times": {"this_calculation": ["The learned potential PET-MAD, first guess at the structure, which DFT may not use (80 atoms): 20 s on 4 vCPUs (AMD EPYC).", "VASP, vdW-DF-cx single point, 2 runs (80 atoms): 12 min (3×3×3 k-mesh) and 13 min (2×2×2 k-mesh, spin-polarised, light settings) on 32 vCPUs.", "The learned potential PET-OMat, finite-difference Hessian to precondition DFT's relaxation (80 atoms): 17 s on 4 vCPUs (AMD EPYC).", "VASP, vdW-DF-cx relaxation (80 atoms, 2×2×2 k-mesh, 3 steps): 20 min on 32 vCPUs (Intel Xeon).", "VASP, vdW-DF-cx single point with band energies (80 atoms, 3×3×3 k-mesh, bands at 10 k-points): 26 min on 32 vCPUs (Intel Xeon).", "Together these used 38 vCPU-hours."]}}